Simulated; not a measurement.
{"material": "amorphous SiO₂/largely crystalline HfO₂ with an oxide layer of 50% Ga and 50% In, at 10.9×10¹⁴ cations/cm²", "family": "thinner and thicker dipole layers between amorphous silica and largely crystalline hafnia", "design": {"dopant": "In", "codopant": "Ga", "share": 50, "cations": 12}, "added_cations_1e14_per_cm2": {"Ga": 5.44, "In": 5.44}, "method": "Learned potentials made this structure. NEP89 quenched the two films, and PET-MAD relaxed them, and then, with every mass set to 25 u, melted the middle of the stack at 5000 K, held it at 3200 K for 4.5 ps, cooled it to 1400 K in 9 ps and then to 100 K, and relaxed it. r²SCAN at 500 eV (PAW, Γ point, dipole correction) then relaxed it for up to 12 steps, towards 0.12 eV/Å. Atoms tagged 0 stayed where the potentials put them, and those tagged 2 moved as one body. The undoped stacks' and crystalline oxides' values were calculated beforehand in the DFT code, with the same PAW files. A threshold shift is the vacuum step of a blank, which is the same stack with a layer of HfO₂, less this stack's. The blank's layer has as many cations as this one. What HSE06 adds to the blank is taken from a blank with eight. No cell was tested for whether bonds still join the silica to the hafnia.", "check_against_measurements": "At this dose the method failed its check. With La, Al and Y, mean shifts from the blank were 0.37 V off, where predicting no shift gives 0.29, though the three came out in the measured order. From the stack with no layer, which wasn't the check's zero, they were 0.20 V off. The measured values were interpolated or scaled from other doses, and the other elements and quantities are unchecked at this one. No measured shift was compared for Ga. No measured shift was compared for In.", "limits": "There is no silicon channel, gate metal or fixed charge, and the layer was put at the interface by hand. The potentials have no explicit long-range electrostatics. PET-MAD's energies favour large dipoles more than r²SCAN's do, so it probably exaggerates differences between layers. The slab's free faces can set its gap. The melt's height is fixed by an assumed volume for each oxide, which the added thickness mostly repeats.", "note": "This is one small glass. Its step scatters from glass to glass by 0.6 to 1.2 V, depending on the layer, so only the mean of many is a prediction. A state's shares are as the DFT code divides it among the atoms, and another division would give other shares.", "zero_of_the_shifts": "The blank only adds HfO₂ to HfO₂, which should shift nothing, yet its vacuum step lies 0.41 ± 0.05 V from that of the stack with no layer, for an unknown cause. So the zero of these shifts is unsure by about that much, and those from the blank were mostly more negative than the measured ones. This layer's mean shift is negative from the blank and positive from the stack with no layer, so the calculation doesn't show which way it moves a threshold.", "threshold_shift_of_all_cells_V": {"mean": -0.045, "standard_error": 0.074, "cells": 126, "mean_from_the_stack_with_no_layer": 0.359}, "r2SCAN": {"vacuum_step_hafnia_less_silica_eV": -1.204, "slab_gap_eV": 2.89, "highest_filled_state_shares": {"O": 0.94, "Si": 0.01, "Hf": 0.03, "Ga": 0.0, "In": 0.02}, "lowest_empty_state_shares": {"O": 0.57, "Si": 0.03, "Hf": 0.03, "Ga": 0.07, "In": 0.3}, "threshold_shift_V": -0.136, "largest_force_left_eV_per_angstrom": 0.205, "dopants": {"Ga": {"effective_coordination_number": 4.31, "oxygen_bond_angstrom": 1.894, "share_of_its_oxygens_on_Si": 0.15, "share_of_its_oxygens_on_Hf": 0.65}, "In": {"effective_coordination_number": 4.69, "oxygen_bond_angstrom": 2.12, "share_of_its_oxygens_on_Si": 0.41, "share_of_its_oxygens_on_Hf": 0.5}}, "Si_O_Si_bridges": 42, "oxygens_on_one_Si": 12, "O_O_bonds": 0}, "structure_from_the_learned_potentials": {"cell_angstrom": [10.5, 10.5, 30.0], "elements": "O O O O O O O O O O Si O O Si O Si O Si Si Si O O Si O Si Si O O O O O O O O O Si Si Si Si O O O O Si Si Si Si O O O O O O Si O Si Si Si O Si Si O O O Si O O O O O O O Hf O O Hf O O O Hf Hf O Hf O Hf Hf Hf Hf O Hf O O Hf O O O Hf Hf Hf O O O O O O O O O O O O Hf Hf O Hf Hf O O O Hf O O Hf O O O O O Hf O O O O O O Hf O O Hf O O O O Hf O Ga Ga In O O O O O O Ga Ga Ga In O O In O O In O O In O In O O Ga O O", "tags": "000000101001100110010111001110000001011111110011010100101011101010111111111211222211112211212122112222211112221211221211111121212122122122112222111111111111111111111111111111", "positions_angstrom": [[5.554, 1.892, 6.275], [6.562, 4.452, 5.767], [10.26, 9.547, 7.713], [0.335, 1.472, 8.831], [4.855, 10.169, 7.64], [3.696, 0.195, 5.299], [8.188, 4.45, 12.351], [0.95, 10.071, 5.386], [1.382, 7.91, 12.023], [6.982, 8.707, 7.741], [5.445, 3.518, 6.569], [1.762, 3.697, 16.62], [4.694, 1.184, 11.461], [2.313, 3.588, 6.203], [0.058, 5.784, 7.978], [3.496, 7.388, 9.669], [9.102, 3.59, 17.072], [0.138, 5.9, 6.364], [1.889, 1.726, 8.435], [5.428, 4.782, 14.355], [4.656, 7.613, 8.545], [2.134, 6.891, 8.95], [1.482, 10.253, 17.205], [4.949, 7.857, 17.261], [2.177, 0.62, 5.759], [10.296, 10.442, 9.041], [4.385, 3.701, 10.854], [2.169, 10.331, 12.33], [7.946, 2.033, 11.288], [8.821, 9.131, 5.682], [3.919, 3.954, 6.112], [5.776, 3.847, 8.159], [0.394, 7.495, 6.014], [2.238, 0.575, 7.367], [6.264, 9.827, 5.499], [5.517, 10.222, 11.487], [7.304, 8.705, 6.127], [3.628, 2.295, 10.981], [0.875, 5.955, 9.329], [0.99, 5.245, 12.466], [8.842, 0.03, 9.785], [6.194, 5.455, 10.224], [3.169, 8.814, 10.354], [1.143, 4.001, 11.424], [7.601, 5.665, 6.209], [6.919, 4.729, 8.963], [8.435, 0.492, 11.323], [4.763, 9.392, 12.616], [7.612, 5.646, 7.832], [1.483, 4.57, 9.96], [9.173, 5.46, 5.763], [7.086, 10.317, 11.954], [2.057, 3.175, 7.75], [10.387, 9.056, 6.17], [0.801, 9.734, 10.095], [5.102, 0.3, 6.155], [4.942, 5.182, 11.226], [5.566, 8.991, 8.505], [10.252, 3.16, 11.36], [1.848, 9.217, 11.2], [8.616, 3.475, 11.169], [7.103, 7.134, 5.672], [3.858, 6.305, 10.807], [1.957, 2.213, 5.337], [0.308, 6.727, 12.064], [1.336, 4.87, 5.853], [5.704, 9.566, 10.004], [9.655, 7.072, 13.121], [2.223, 2.804, 11.868], [10.373, 6.521, 10.486], [2.922, 1.681, 9.666], [8.194, 3.985, 9.677], [4.954, 3.024, 19.16], [8.304, 1.315, 21.06], [3.039, 2.096, 19.235], [1.332, 7.17, 23.169], [9.029, 10.259, 15.211], [9.608, 1.368, 18.838], [8.332, 5.804, 24.644], [10.082, 4.505, 24.273], [4.834, 1.92, 23.172], [4.834, 5.801, 24.641], [10.312, 5.447, 20.605], [0.1, 3.961, 19.042], [1.117, 8.312, 19.518], [8.28, 7.815, 19.163], [6.58, 9.753, 24.271], [6.585, 4.508, 24.272], [3.747, 4.755, 18.778], [6.442, 0.435, 20.54], [6.58, 8.281, 22.879], [1.105, 7.015, 21.041], [1.331, 1.919, 23.173], [4.534, 9.815, 20.167], [1.331, 8.61, 24.694], [8.33, 0.552, 24.648], [3.542, 10.007, 14.084], [10.132, 0.444, 20.508], [10.08, 9.755, 24.272], [3.083, 3.03, 22.887], [10.082, 3.031, 22.885], [8.329, 8.61, 24.691], [4.835, 3.361, 24.698], [1.405, 9.653, 21.05], [5.005, 4.246, 20.887], [4.668, 6.865, 20.964], [8.556, 4.228, 20.579], [4.828, 0.551, 24.643], [10.082, 8.28, 22.882], [3.082, 8.282, 22.881], [6.545, 6.686, 19.15], [8.331, 7.169, 23.166], [4.955, 8.033, 19.302], [3.048, 8.234, 14.588], [4.831, 7.169, 23.167], [3.083, 4.505, 24.274], [6.685, 4.127, 18.883], [1.333, 5.8, 24.642], [8.142, 7.668, 17.211], [6.747, 5.302, 20.57], [8.438, 6.769, 20.973], [1.182, 1.784, 20.992], [0.227, 5.11, 17.199], [2.899, 10.067, 16.482], [8.333, 3.362, 24.698], [1.777, 4.585, 20.768], [10.079, 5.752, 22.686], [6.867, 9.189, 19.61], [8.332, 1.918, 23.173], [4.825, 1.646, 21.011], [1.331, 3.358, 24.701], [3.074, 0.503, 22.687], [4.591, 2.928, 17.065], [3.082, 5.754, 22.687], [10.078, 0.502, 22.688], [2.929, 0.446, 20.527], [4.831, 8.609, 24.695], [6.579, 0.503, 22.687], [8.431, 2.968, 18.93], [1.627, 10.366, 18.832], [1.329, 0.55, 24.646], [6.584, 5.753, 22.684], [6.585, 3.032, 22.884], [3.08, 9.756, 24.272], [9.681, 9.151, 19.718], [5.489, 2.032, 15.724], [3.482, 5.351, 20.759], [0.754, 1.312, 12.928], [5.262, 0.293, 14.969], [7.244, 8.415, 14.813], [2.0, 6.052, 16.979], [6.88, 5.438, 14.889], [0.715, 1.051, 16.636], [0.66, 8.802, 17.08], [3.427, 4.623, 16.933], [1.577, 2.291, 15.525], [7.098, 10.228, 15.04], [2.93, 7.853, 16.568], [0.004, 2.563, 14.491], [2.487, 1.342, 14.316], [6.396, 7.072, 16.117], [6.615, 1.667, 19.005], [2.949, 7.893, 18.887], [8.776, 5.416, 13.99], [9.676, 0.247, 12.296], [5.19, 5.313, 12.822], [9.254, 1.707, 16.027], [5.439, 3.191, 14.325], [9.425, 8.271, 15.635], [7.215, 1.394, 16.023], [10.211, 6.543, 18.822], [1.612, 3.109, 19.693], [4.45, 5.421, 15.532], [9.818, 6.098, 15.685]]}, "structure_after_r2SCAN": {"cell_angstrom": [10.5, 10.5, 30.0], "elements": "O O O O O O O O O O Si O O Si O Si O Si Si Si O O Si O Si Si O O O O O O O O O Si Si Si Si O O O O Si Si Si Si O O O O O O Si O Si Si Si O Si Si O O O Si O O O O O O O Hf O O Hf O O O Hf Hf O Hf O Hf Hf Hf Hf O Hf O O Hf O O O Hf Hf Hf O O O O O O O O O O O O Hf Hf O Hf Hf O O O Hf O O Hf O O O O O Hf O O O O O O Hf O O Hf O O O O Hf O Ga Ga In O O O O O O Ga Ga Ga In O O In O O In O O In O In O O Ga O O", "tags": "000000101001100110010111001110000001011111110011010100101011101010111111111211222211112211212122112222211112221211221211111121212122122122112222111111111111111111111111111111", "positions_angstrom": [[5.554, 1.892, 6.275], [6.562, 4.452, 5.767], [10.26, 9.547, 7.713], [0.335, 1.472, 8.831], [4.855, 10.169, 7.64], [3.696, 0.195, 5.299], [8.178, 4.443, 12.188], [0.95, 10.071, 5.386], [1.355, 7.861, 11.949], [6.982, 8.707, 7.741], [5.445, 3.518, 6.569], [1.796, 3.151, 16.924], [4.721, 1.14, 11.443], [2.313, 3.588, 6.203], [0.058, 5.784, 7.978], [3.473, 7.372, 9.63], [9.079, 3.214, 16.847], [0.138, 5.9, 6.364], [1.889, 1.726, 8.435], [5.372, 4.615, 14.175], [4.656, 7.613, 8.545], [2.086, 6.92, 8.935], [1.595, 9.774, 16.854], [4.96, 7.553, 16.87], [2.177, 0.62, 5.759], [10.296, 10.442, 9.041], [4.421, 3.659, 10.786], [2.187, 10.255, 12.298], [7.941, 2.0, 11.219], [8.821, 9.131, 5.682], [3.919, 3.954, 6.112], [5.776, 3.847, 8.159], [0.394, 7.495, 6.014], [2.238, 0.575, 7.367], [6.264, 9.827, 5.499], [5.55, 10.189, 11.466], [7.304, 8.705, 6.127], [3.665, 2.261, 10.957], [0.867, 5.939, 9.328], [1.021, 5.181, 12.446], [8.841, -0.009, 9.79], [6.208, 5.47, 10.203], [3.18, 8.798, 10.318], [1.166, 3.962, 11.378], [7.601, 5.665, 6.209], [6.919, 4.729, 8.963], [8.471, 0.484, 11.318], [4.794, 9.246, 12.478], [7.612, 5.646, 7.832], [1.514, 4.561, 9.931], [9.173, 5.46, 5.763], [7.123, 10.325, 12.06], [2.057, 3.175, 7.75], [10.387, 9.056, 6.17], [0.809, 9.723, 10.072], [5.102, 0.3, 6.155], [4.926, 5.161, 11.148], [5.566, 8.991, 8.505], [10.267, 3.14, 11.285], [1.849, 9.171, 11.154], [8.639, 3.424, 11.061], [7.103, 7.134, 5.672], [3.818, 6.245, 10.718], [1.957, 2.213, 5.337], [0.326, 6.652, 12.063], [1.336, 4.87, 5.853], [5.815, 9.591, 9.981], [9.706, 6.943, 13.182], [2.253, 2.777, 11.831], [10.342, 6.437, 10.502], [2.932, 1.647, 9.656], [8.196, 3.928, 9.587], [5.02, 2.586, 18.794], [8.377, 0.955, 20.608], [3.143, 1.642, 18.853], [1.387, 6.71, 22.766], [9.151, 9.994, 14.903], [9.586, 0.874, 18.345], [8.387, 5.345, 24.242], [10.137, 4.045, 23.871], [4.889, 1.461, 22.769], [4.889, 5.342, 24.238], [10.319, 4.978, 20.262], [-0.029, 3.446, 18.845], [1.187, 7.851, 19.174], [8.336, 7.414, 18.765], [6.635, 9.294, 23.868], [6.64, 4.049, 23.869], [3.941, 4.428, 18.462], [6.48, -0.013, 20.14], [6.636, 7.822, 22.476], [1.155, 6.544, 20.661], [1.386, 1.46, 22.77], [4.587, 9.372, 19.757], [1.386, 8.15, 24.291], [8.385, 0.092, 24.246], [3.582, 9.796, 14.001], [10.209, 0.017, 20.061], [10.135, 9.296, 23.869], [3.138, 2.571, 22.485], [10.137, 2.572, 22.483], [8.384, 8.151, 24.288], [4.89, 2.902, 24.295], [1.473, 9.202, 20.673], [5.059, 3.765, 20.552], [4.785, 6.39, 20.566], [8.514, 3.83, 20.345], [4.884, 0.092, 24.241], [10.137, 7.821, 22.479], [3.137, 7.823, 22.479], [6.617, 6.267, 18.672], [8.386, 6.71, 22.764], [4.999, 7.59, 18.901], [3.049, 7.953, 14.237], [4.886, 6.71, 22.764], [3.138, 4.045, 23.871], [6.755, 3.682, 18.551], [1.388, 5.341, 24.239], [8.246, 7.551, 16.806], [6.742, 4.922, 20.174], [8.469, 6.363, 20.584], [1.238, 1.358, 20.542], [0.156, 4.673, 16.969], [3.036, 9.669, 16.18], [8.388, 2.903, 24.296], [1.84, 4.149, 20.22], [10.134, 5.293, 22.283], [6.913, 8.736, 19.268], [8.387, 1.459, 22.771], [4.884, 1.183, 20.631], [1.386, 2.899, 24.298], [3.13, 0.044, 22.284], [4.648, 2.594, 16.697], [3.137, 5.295, 22.285], [10.133, 0.043, 22.286], [2.995, 0.02, 20.141], [4.887, 8.15, 24.292], [6.634, 0.044, 22.285], [8.444, 2.526, 18.734], [1.672, 9.924, 18.477], [1.384, 0.091, 24.243], [6.639, 5.294, 22.281], [6.64, 2.572, 22.482], [3.136, 9.297, 23.869], [9.761, 8.708, 19.332], [5.582, 1.8, 15.294], [3.542, 4.877, 20.368], [0.867, 1.271, 12.928], [5.366, 0.015, 14.739], [7.344, 8.237, 14.304], [1.971, 5.54, 16.606], [6.812, 5.234, 14.765], [0.816, 0.554, 16.284], [0.795, 8.335, 16.669], [3.452, 4.248, 16.703], [1.731, 1.969, 15.556], [7.261, 10.081, 14.382], [2.963, 7.304, 16.131], [0.194, 2.453, 14.531], [2.691, 1.229, 14.25], [6.503, 7.076, 15.725], [6.628, 1.2, 18.591], [2.994, 7.41, 18.492], [8.748, 5.127, 13.926], [9.733, 0.298, 12.258], [5.161, 5.321, 12.722], [9.336, 1.312, 15.924], [5.388, 3.038, 13.971], [9.546, 7.997, 15.19], [7.391, 1.347, 15.183], [10.201, 6.076, 18.465], [1.657, 2.667, 19.114], [4.283, 5.138, 15.277], [9.798, 5.715, 15.532]]}, "run_times": ["melt and quench of 2 cells with the learned potential PET-MAD, 64 runs (174 atoms): 2,272 to 5,808 s each on 4 vCPUs (AMD EPYC, Intel Xeon).", "r²SCAN relaxation, 127 runs (174 atoms): 98 to 1,355 s each on 16 vCPUs (AMD EPYC, Intel Xeon).", "HSE06 single point, 4 runs (174 atoms): 565 to 763 s each on 16 vCPUs (AMD EPYC)."]}